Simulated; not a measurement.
{"formula": "Zr6Co2Ag", "space_group": "Immm", "property": "optical response and colour of a metal", "method": {"name": "r²SCAN", "program": "dft", "known_error": "In our tests on 21 metals, its reflectance near 633 nm missed the measured one by 4 percentage points in the median, but by 19 to 28 in copper, TiN and AuAl₂, and in an earlier test by 38 in VN."}, "notes": ["The spectrum is that of independent particles, without local fields or spin–orbit coupling. The free electrons' damping isn't calculated, but taken as 0.1 eV. The transitions between bands are smeared by 0.1 eV, and their lifetimes, which would smooth peaks and dips, are left out.", "A reflectance is a flat surface's at normal incidence, and the colour is that of its mirror reflection in daylight. They and ε are means over polarisations. The film is free-standing and has that mean ε, and the sunlight is AM1.5G. The sphere is far smaller than the wavelength, and a value for a range is a mean over photon energy.", "The lowest plasmon is taken as the first energy at which ε₁ rises through zero with an ε₂ under 2, or under 5 if that zero is sharp. The strongest peak of energy loss can lie far higher. Over 8 eV ε₁ often grazes zero, so the plasmon can be many eV wide, and another zero could have counted. Its energy hasn't been tested against measurement.", "The remaining notes are on the crystal's structure and ground state.", "r²SCAN puts the magnetic metals Cr, Fe and Co too low in energy beside many of their compounds, so one that has been made can seem unstable, most of all where that element is among its competing phases."], "values": {"unscreened_plasma_energy_of_free_electrons_eV": 1.72, "polarisation_of_plasmon_and_onset": "none, as they are those of the mean ε", "lowest_plasmon_eV": 15.69, "interband_onset_eV": null, "reflectance_percent": {"450 nm": 52, "550 nm": 54, "633 nm": 57, "650 nm": 58}, "permittivity_at_633_nm": {"ε1": -2.6, "ε2": 21}, "interband_ε2": {"0.5 eV": 85, "0.75 eV": 61, "1 eV": 49, "1.25 eV": 38, "1.5 eV": 30, "2 eV": 20, "3 eV": 16, "5 eV": 8.3}, "plasmonic_quality_−ε1/ε2_at_633_nm": 0.12, "colour_CIELAB": {"L*": 79, "a*": 1, "b*": 2, "C*": 2}, "sunlight_absorbed_by_an_opaque_piece_percent": 40, "daylight_through_a_10_nm_film_percent": 23, "width_of_hyperbolic_range_eV": 0.0, "absorption_of_a_small_sphere_in_water_um2_per_um3": {"400 to 700 nm": 14, "700 to 1350 nm": 4.4}, "mean_interband_ε2_from_800_to_2500_nm": 50}, "structure": {"cell": {"a": 8.288, "b": 8.714, "c": 9.835}, "sites": [["Zr", "8l", 0, 0.2982, 0.2284], ["Zr", "8m", 0.1932, 0, 0.1736], ["Zr", "8n", 0.3026, 0.3128, 0], ["Co", "4g", 0, 0.1567, 0], ["Co", "4i", 0, 0, 0.3725], ["Ag", "2b", 0, 0.5, 0.5], ["Ag", "2d", 0.5, 0, 0.5]], "relaxed_in": "r²SCAN", "starting_structure": "a calculated one from the Alexandria database"}, "ground_state": {"method": "r²SCAN", "program": "dft", "energy_above_hull_meV_per_atom": 80, "magnetic_order": "none"}, "notes_on_the_results": {"notes": ["The free electrons' plasma energy is 1.72 eV (1.7 along a, 1.7 along b and 1.8 along c). With the transitions between bands, the lowest plasmon lies at 15.69 eV, where the mean ε₁ rises through zero and ε₂, with the free electrons' part, is 0.71.", "The mean ε₂ of the transitions between bands is already over 1 at 0.3 eV, the lowest energy that is looked at, so no onset is given. A clear window, in which it stays under 1 just above the plasmon, is looked for only where the plasmon lies under 5 eV.", "At 633 nm, by axis, ε is 1.1 + 20i along a, −2.2 + 21i along b and −6.6 + 21i along c. Depending on the polarisation, it reflects 53% along a, 57% along b and 61% along c, a contrast of 8 points.", "The absorption of a small sphere of it in water has no strong, clear peak between 0.5 and 5 eV, but rises to 64 μm² per μm³ by 5 eV. The sphere's plasmon needs ε₁ near −3.5 and a small ε₂.", "From 1.60 eV to 2.53 eV, ε₁ is negative for one polarisation and positive for another, and that is the widest of several such stretches. But to count as hyperbolic it has to be larger in size than ε₂ in both, and no such range is 0.05 eV wide. Within that stretch it comes nearest at 2.20 eV, where ε is 3.5 + 20i along a, −0.62 + 20i along b and −5.0 + 18i along c."]}, "run_times": {"this_property": ["r²SCAN single point with independent-particle optics (18 atoms, 192 k-points, 48-point k-mesh for the optics, 308 bands, k·p interpolation between the k-points): 70 s on 16 vCPUs (Intel Xeon)."]}}